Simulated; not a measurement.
{"material": "Eu on O-terminated diamond(001)", "family": "contacts to diamond", "design": {"semiconductor": "diamond", "face": "(001)", "contact": "Eu", "termination": "O"}, "name": "Eu on O-terminated diamond(001)", "semiconductor": "diamond", "semiconductor_face": "(001)", "contact": "Eu", "contact_structure": "bcc", "contact_space_group": "Im-3m", "spin": "collinear, started from parallel moments", "terminating_element": "O", "segregated_element": null, "method": "Periodic cells of alternating semiconductor and contact, each with two interfaces and its own orientation of the contact, which takes the strain. The learned potential PET-MAD chose each cell's endings and arrangement. Our DFT code then relaxed all but the semiconductor's middle in r²SCAN (PAW, 480 eV). A barrier joins r²SCAN's Fermi level to the bulk's HSE06 band edges through the electrostatic potential in that middle, with spin–orbit coupling in the valence edge. It and the interface energy are means of the cell's two interfaces. The interface energy is against the bulk semiconductor and the strained contact, whose strain energy is r²SCAN's, at the chemical potentials given, which are in the middle of any range that is left free, and against the pure element for any added atoms. What any stress in that crystal adds to their difference is taken out. The comparison with measurements doesn't test that strain energy. The interface energy with no reservoir has each cell at the potentials that favour it least, of those that the two crystals allow. A relaxation has settled once its forces are under 0.12 eV/Å and the next step promises under 0.03 eV, or once they are under 0.35 eV/Å and two steps have gained under 0.03 eV.", "check_against_measurements": {"summary": "This method failed its comparison with measurements on such contacts. Against published hole barriers of 38 contacts on bare or terminated diamond, it was 0.62 eV off (root mean square), and 0.31 eV too high on average. The difference between two contacts or terminations was 0.66 eV off, which ties with the 0.67 eV of predicting none. Compounds and interface energies are unchecked. That comparison came before terminated faces were made to keep their order, and a rerun of most of those cases was no better. The calculated gap is 5.30 eV, against a measured 5.47 (as quoted by Baumann and Nemanich, Journal of Applied Physics 83, 2072, 1998). So these values are this method's, and aren't known to be a real contact's.", "properties": {}}, "notes": ["with one cell, the barrier is that of the arrangement found, and another search could give a different one", "the interface energy includes the added atoms' binding, against their own gas or crystal, so it can be negative", "every interface is clean and at 0 K; the search lets the outer 3 to 4 Å of each crystal mix, which for a reactive metal can take up most or all of the contact, as that may be only 11 Å thick", "the search is short and can miss the lowest arrangement, and the barriers have no image lowering or band bending", "the k-mesh is shifted to leave out the zone's centre, so states at a band's very edge aren't sampled; a negative barrier means that the Fermi level lies in the band, and its size is rough", "VASP supplied the band edges' small steps from the k-mesh to the true extrema, and the spin–orbit shift", "the learned potential was given Sr in place of Eu", "each face has one terminating atom for each of its outer atoms, and the search favoured arrangements that keep that layer on it under the contact"], "electron_barrier_eV": 3.31, "hole_barrier_eV": 1.99, "hse06_band_gap_eV": 5.3, "interface_energy_J_per_m2": -5.09, "interface_energy_with_no_reservoir_J_per_m2": -5.09, "values_are": "means over the cells", "cells_without_a_result": 0, "barrier_standard_error_eV": 0.52, "barrier_standard_error_is": "from the 0.52 eV by which such a contact's cells usually scatter", "chemical_potentials_against_the_elements_eV": {"C": 0.0, "Eu": 0.0}, "cells": [{"contact_face": "(110)", "contact_strains_percent": [4.0, -1.9], "area_angstrom2": 57.1, "formula": "C180Eu20O18", "electron_barrier_eV": 3.31, "hole_barrier_eV": 1.99, "interface_energy_J_per_m2": -5.09, "rough_electron_barriers_at_the_semiconductors_upper_and_lower_faces_from_the_field_in_its_middle_eV": [3.26, 3.36], "k_mesh": [4, 4, 1], "largest_force_eV_per_angstrom": 0.141, "relaxation_settled": true, "thickest_mixed_layer_angstrom": 0.0, "contact_atoms": 20, "contact_atoms_over_3.6_angstrom_from_the_semiconductors": 12, "structure_from_the_learned_potential": {"lattice_angstrom": [[-7.553, 0.0, 0.0], [-2.518, -7.553, 0.0], [1.975, -3.945, 36.632]], "species": ["Eu", "Eu", "Eu", "Eu", "O", "O", "O", "O", "O", "O", "O", "O", "O", "C", "C", "C", "C", "C", "C", "C", "C", "C", "C", "C", "C", "C", "C", "C", "C", "C", "C", "C", "C", "C", "C", "C", "C", "C", "C", "C", "C", "C", "C", "C", "C", "C", "C", "C", "C", "C", "C", "C", "C", "C", "C", "C", "C", "C", "C", "C", "C", "C", "C", "C", "C", "C", "C", "C", "C", "C", "C", "C", "C", "C", "C", "C", "C", "C", "C", "C", "C", "C", "C", "C", "C", "C", "C", "C", "C", "C", "C", "C", "C", "C", "C", "C", "C", "C", "C", "C", "C", "C", "C", "C", "C", "C", "C", "C", "C", "C", "C", "C", "C", "C", "C", "C", "C", "C", "C", "C", "C", "C", "C", "C", "C", "C", "C", "C", "C", "C", "C", "C", "C", "C", "C", "C", "C", "C", "C", "C", "C", "C", "C", "C", "C", "C", "C", "C", "C", "C", "C", "C", "C", "C", "C", "C", "C", "C", "C", "C", "C", "C", "C", "C", "C", "C", "C", "C", "C", "C", "C", "C", "C", "C", "C", "C", "C", "C", "C", "C", "C", "C", "C", "C", "C", "C", "C", "C", "C", "C", "C", "C", "C", "O", "O", "O", "O", "O", "O", "O", "O", "O", "Eu", "Eu", "Eu", "Eu", "Eu", "Eu", "Eu", "Eu", "Eu", "Eu", "Eu", "Eu", "Eu", "Eu", "Eu", "Eu"], "cartesian_positions_angstrom": [[-6.956, -5.994, -9.981], [-6.157, -1.578, -9.854], [-3.538, -6.303, -9.81], [-2.525, -2.801, -9.552], [-7.59, -7.527, -8.429], [-7.547, -0.139, -8.4], [-7.677, -4.796, -8.378], [-2.605, -4.879, -8.339], [-4.454, -2.521, -8.362], [-5.22, -5.075, -8.332], [-2.548, -0.144, -8.322], [-6.502, -2.588, -7.801], [-1.166, -2.466, -7.752], [-5.15, -2.534, -7.232], [-7.982, -7.547, -7.128], [-5.078, -5.061, -7.123], [-7.14, -0.025, -7.107], [-2.516, -0.055, -7.102], [-8.018, -4.967, -7.102], [-2.124, -4.987, -7.071], [-2.363, -2.521, -6.989], [-7.571, -2.515, -6.949], [-5.029, -6.319, -6.304], [-5.039, -3.791, -6.301], [-7.653, -6.284, -6.277], [-2.44, -6.285, -6.263], [-5.087, -1.265, -6.282], [-2.508, -1.275, -6.234], [-2.466, -3.76, -6.205], [-7.508, -1.238, -6.168], [-7.62, -3.781, -6.152], [-6.334, -6.301, -5.4], [-3.748, -6.294, -5.389], [-3.768, -3.782, -5.378], [-3.799, -1.257, -5.382], [-6.306, -3.806, -5.35], [-1.234, -1.219, -5.311], [-8.814, -6.292, -5.295], [-6.278, -1.286, -5.3], [-8.811, -3.758, -5.242], [-6.308, -7.556, -4.48], [-3.775, -5.035, -4.478], [-3.785, -2.519, -4.474], [-6.296, -5.049, -4.469], [-3.771, -7.535, -4.452], [-6.286, -2.534, -4.44], [-6.287, -0.005, -4.428], [-1.259, -2.499, -4.416], [-8.815, -5.036, -4.409], [-2.518, -5.036, -3.561], [-2.518, -2.518, -3.561], [-7.553, -5.036, -3.561], [-7.553, -2.518, -3.561], [-7.553, 0.0, -3.561], [-5.036, -5.036, -3.561], [-5.036, -2.518, -3.561], [-5.036, 0.0, -3.561], [-2.518, 0.0, -3.561], [-2.518, -3.777, -2.67], [-2.518, -1.259, -2.67], [-7.553, -3.777, -2.67], [-7.553, -1.259, -2.67], [-2.518, -6.294, -2.67], [-5.036, -3.777, -2.67], [-5.036, -1.259, -2.67], [-7.553, -6.294, -2.67], [-5.036, -6.294, -2.67], [-8.812, -6.294, -1.78], [-1.259, -3.777, -1.78], [-6.294, -6.294, -1.78], [-6.294, -3.777, -1.78], [-6.294, -1.259, -1.78], [-3.777, -6.294, -1.78], [-3.777, -3.777, -1.78], [-3.777, -1.259, -1.78], [-1.259, -1.259, -1.78], [-8.812, -5.036, -0.89], [-1.259, -2.518, -0.89], [-6.294, -5.036, -0.89], [-6.294, -2.518, -0.89], [-6.294, 0.0, -0.89], [-3.777, -5.036, -0.89], [-3.777, -2.518, -0.89], [-3.777, 0.0, -0.89], [-1.259, 0.0, -0.89], [-7.553, -7.553, 0.0], [-7.553, -5.036, 0.0], [-5.036, -7.553, 0.0], [-5.036, -5.036, 0.0], [-5.036, -2.518, 0.0], [-2.518, -7.553, 0.0], [-2.518, -5.036, 0.0], [-2.518, -2.518, 0.0], [-7.553, -2.518, 0.0], [-7.553, -6.294, 0.89], [-7.553, -3.777, 0.89], [-5.036, -6.294, 0.89], [-5.036, -3.777, 0.89], [-5.036, -1.259, 0.89], [-2.518, -6.294, 0.89], [-2.518, -3.777, 0.89], [-2.518, -1.259, 0.89], [-7.553, -1.259, 0.89], [-3.777, -1.259, 1.78], [-6.294, -6.294, 1.78], [-1.259, -1.259, 1.78], [-3.777, -6.294, 1.78], [-3.777, -3.777, 1.78], [-6.294, -1.259, 1.78], [-8.812, -6.294, 1.78], [-8.812, -3.777, 1.78], [-6.294, -3.777, 1.78], [-6.294, -7.553, 2.67], [-6.294, -5.036, 2.67], [-3.777, -7.553, 2.67], [-3.777, -5.036, 2.67], [-3.777, -2.518, 2.67], [-8.812, -7.553, 2.67], [-8.812, -5.036, 2.67], [-1.259, -2.518, 2.67], [-6.294, -2.518, 2.67], [-2.518, -2.518, 3.561], [-2.518, 0.0, 3.561], [-7.553, -2.518, 3.561], [-2.518, -7.553, 3.561], [-2.518, -5.036, 3.561], [-5.036, -2.518, 3.561], [-7.553, -7.553, 3.561], [-7.553, -5.036, 3.561], [-5.036, -5.036, 3.561], [-5.037, -1.259, 4.448], [-5.035, -6.295, 4.447], [-5.036, -3.775, 4.449], [-2.515, -3.775, 4.45], [-7.554, -3.775, 4.451], [-2.517, -1.259, 4.448], [-2.516, -6.297, 4.449], [-7.555, -6.296, 4.448], [-7.552, -1.257, 4.448], [-3.777, -1.257, 5.33], [-3.772, -3.775, 5.329], [-3.771, -6.301, 5.334], [-6.3, -6.295, 5.331], [-1.254, -1.264, 5.338], [-6.301, -3.772, 5.338], [-6.298, -1.254, 5.34], [-8.808, -3.777, 5.347], [-8.813, -6.295, 5.345], [-3.772, -5.039, 6.208], [-6.301, -5.035, 6.214], [-3.773, -2.512, 6.214], [-6.3, -7.555, 6.22], [-1.258, -0.015, 6.23], [-6.298, -2.503, 6.233], [-1.255, -2.518, 6.238], [-6.296, 0.001, 6.24], [-8.81, -5.037, 6.244], [-5.038, -5.035, 7.06], [-5.03, -2.496, 7.092], [-2.53, -0.016, 7.098], [-2.517, -2.52, 7.113], [-2.521, -5.039, 7.126], [-7.552, -7.541, 7.128], [-7.553, -0.011, 7.138], [-7.548, -5.033, 7.143], [-7.554, -2.515, 7.15], [-5.024, -3.773, 7.913], [-5.041, -6.292, 7.926], [-2.526, -3.765, 8.009], [-5.016, -1.221, 8.011], [-2.54, -1.291, 8.011], [-2.54, -6.316, 8.016], [-7.532, -3.773, 8.041], [-7.543, -6.294, 8.047], [-7.557, -1.26, 8.063], [-3.827, -3.75, 8.828], [-3.844, -6.305, 8.841], [-6.227, -3.788, 8.878], [-6.251, -6.286, 8.906], [-8.813, -3.786, 8.938], [-8.832, -6.298, 8.946], [-6.233, -1.284, 8.947], [-1.32, -1.244, 8.948], [-3.78, -1.249, 8.949], [-3.832, -5.016, 9.609], [-6.133, -5.03, 9.65], [-1.257, -2.518, 9.731], [-6.328, -0.022, 9.734], [-5.869, -2.584, 9.786], [-4.158, -2.525, 9.798], [-4.216, -7.504, 9.805], [-5.918, -7.522, 9.806], [-8.94, -5.042, 9.899], [-2.741, -4.974, 10.435], [-4.948, -5.023, 10.446], [-1.14, -2.563, 10.932], [-6.509, -0.02, 10.942], [-8.294, -5.111, 11.047], [-6.318, -2.765, 11.053], [-3.752, -2.576, 11.098], [-3.817, -7.388, 11.1], [-6.357, -7.424, 11.118], [-6.402, -5.025, 12.218], [-5.327, -1.346, 12.473], [-2.24, -1.373, 12.519], [-2.59, -5.904, 12.519], [-4.812, -3.841, 16.161], [-8.623, -3.892, 16.218], [-6.156, -7.581, 16.372], [-9.936, -7.678, 16.293], [-3.601, -5.772, 19.674], [-7.382, -5.719, 19.704], [-2.335, -1.987, 19.737], [-6.117, -1.951, 19.628], [-9.935, -7.766, 23.183], [-6.127, -7.491, 23.162], [-8.632, -4.013, 23.122], [-4.825, -3.732, 22.97]]}, "structure_relaxed_in_r2scan": {"lattice_angstrom": [[-7.553, 0.0, 0.0], [-2.518, -7.553, 0.0], [2.116, -3.786, 35.183]], "species": ["Eu", "Eu", "Eu", "Eu", "O", "O", "O", "O", "O", "O", "O", "O", "O", "C", "C", "C", "C", "C", "C", "C", "C", "C", "C", "C", "C", "C", "C", "C", "C", "C", "C", "C", "C", "C", "C", "C", "C", "C", "C", "C", "C", "C", "C", "C", "C", "C", "C", "C", "C", "C", "C", "C", "C", "C", "C", "C", "C", "C", "C", "C", "C", "C", "C", "C", "C", "C", "C", "C", "C", "C", "C", "C", "C", "C", "C", "C", "C", "C", "C", "C", "C", "C", "C", "C", "C", "C", "C", "C", "C", "C", "C", "C", "C", "C", "C", "C", "C", "C", "C", "C", "C", "C", "C", "C", "C", "C", "C", "C", "C", "C", "C", "C", "C", "C", "C", "C", "C", "C", "C", "C", "C", "C", "C", "C", "C", "C", "C", "C", "C", "C", "C", "C", "C", "C", "C", "C", "C", "C", "C", "C", "C", "C", "C", "C", "C", "C", "C", "C", "C", "C", "C", "C", "C", "C", "C", "C", "C", "C", "C", "C", "C", "C", "C", "C", "C", "C", "C", "C", "C", "C", "C", "C", "C", "C", "C", "C", "C", "C", "C", "C", "C", "C", "C", "C", "C", "C", "C", "C", "C", "C", "C", "C", "C", "O", "O", "O", "O", "O", "O", "O", "O", "O", "Eu", "Eu", "Eu", "Eu", "Eu", "Eu", "Eu", "Eu", "Eu", "Eu", "Eu", "Eu", "Eu", "Eu", "Eu", "Eu"], "cartesian_positions_angstrom": [[-6.842, -5.977, -9.895], [-6.175, -1.52, -9.846], [-3.522, -6.302, -9.766], [-2.626, -2.75, -9.436], [-7.603, -7.513, -8.419], [-7.541, -0.127, -8.382], [-7.639, -4.836, -8.344], [-2.569, -4.885, -8.344], [-4.532, -2.494, -8.411], [-5.138, -5.088, -8.379], [-2.537, -0.146, -8.345], [-6.508, -2.587, -7.797], [-1.136, -2.46, -7.77], [-5.178, -2.531, -7.23], [-7.98, -7.539, -7.113], [-5.061, -5.06, -7.132], [-7.141, -0.019, -7.085], [-2.524, -0.049, -7.108], [-8.002, -4.981, -7.073], [-2.117, -4.993, -7.062], [-2.377, -2.522, -7.054], [-7.58, -2.515, -6.954], [-5.038, -6.313, -6.316], [-5.04, -3.792, -6.318], [-7.647, -6.283, -6.262], [-2.445, -6.287, -6.258], [-5.089, -1.265, -6.288], [-2.501, -1.272, -6.25], [-2.45, -3.757, -6.208], [-7.512, -1.239, -6.168], [-7.616, -3.782, -6.153], [-6.33, -6.303, -5.399], [-3.752, -6.293, -5.393], [-3.765, -3.777, -5.389], [-3.796, -1.261, -5.391], [-6.303, -3.804, -5.352], [-1.245, -1.221, -5.319], [-8.816, -6.292, -5.284], [-6.281, -1.289, -5.296], [-8.816, -3.752, -5.247], [-6.305, -7.557, -4.485], [-3.777, -5.033, -4.484], [-3.785, -2.519, -4.48], [-6.292, -5.05, -4.472], [-3.774, -7.535, -4.457], [-6.287, -2.537, -4.44], [-6.287, -0.006, -4.426], [-1.26, -2.496, -4.418], [-8.815, -5.032, -4.41], [-2.518, -5.036, -3.561], [-2.518, -2.518, -3.561], [-7.553, -5.036, -3.561], [-7.553, -2.518, -3.561], [-7.553, 0.0, -3.561], [-5.036, -5.036, -3.561], [-5.036, -2.518, -3.561], [-5.036, 0.0, -3.561], [-2.518, 0.0, -3.561], [-2.518, -3.777, -2.67], [-2.518, -1.259, -2.67], [-7.553, -3.777, -2.67], [-7.553, -1.259, -2.67], [-2.518, -6.294, -2.67], [-5.036, -3.777, -2.67], [-5.036, -1.259, -2.67], [-7.553, -6.294, -2.67], [-5.036, -6.294, -2.67], [-8.812, -6.294, -1.78], [-1.259, -3.777, -1.78], [-6.294, -6.294, -1.78], [-6.294, -3.777, -1.78], [-6.294, -1.259, -1.78], [-3.777, -6.294, -1.78], [-3.777, -3.777, -1.78], [-3.777, -1.259, -1.78], [-1.259, -1.259, -1.78], [-8.812, -5.036, -0.89], [-1.259, -2.518, -0.89], [-6.294, -5.036, -0.89], [-6.294, -2.518, -0.89], [-6.294, 0.0, -0.89], [-3.777, -5.036, -0.89], [-3.777, -2.518, -0.89], [-3.777, 0.0, -0.89], [-1.259, 0.0, -0.89], [-7.553, -7.553, 0.0], [-7.553, -5.036, 0.0], [-5.036, -7.553, 0.0], [-5.036, -5.036, 0.0], [-5.036, -2.518, 0.0], [-2.518, -7.553, 0.0], [-2.518, -5.036, 0.0], [-2.518, -2.518, 0.0], [-7.553, -2.518, 0.0], [-7.553, -6.294, 0.89], [-7.553, -3.777, 0.89], [-5.036, -6.294, 0.89], [-5.036, -3.777, 0.89], [-5.036, -1.259, 0.89], [-2.518, -6.294, 0.89], [-2.518, -3.777, 0.89], [-2.518, -1.259, 0.89], [-7.553, -1.259, 0.89], [-3.777, -1.259, 1.78], [-6.294, -6.294, 1.78], [-1.259, -1.259, 1.78], [-3.777, -6.294, 1.78], [-3.777, -3.777, 1.78], [-6.294, -1.259, 1.78], [-8.812, -6.294, 1.78], [-8.812, -3.777, 1.78], [-6.294, -3.777, 1.78], [-6.294, -7.553, 2.67], [-6.294, -5.036, 2.67], [-3.777, -7.553, 2.67], [-3.777, -5.036, 2.67], [-3.777, -2.518, 2.67], [-8.812, -7.553, 2.67], [-8.812, -5.036, 2.67], [-1.259, -2.518, 2.67], [-6.294, -2.518, 2.67], [-2.518, -2.518, 3.561], [-2.518, 0.0, 3.561], [-7.553, -2.518, 3.561], [-2.518, -7.553, 3.561], [-2.518, -5.036, 3.561], [-5.036, -2.518, 3.561], [-7.553, -7.553, 3.561], [-7.553, -5.036, 3.561], [-5.036, -5.036, 3.561], [-5.037, -1.26, 4.45], [-5.035, -6.295, 4.45], [-5.037, -3.777, 4.45], [-2.514, -3.776, 4.451], [-7.553, -3.775, 4.452], [-2.516, -1.258, 4.451], [-2.514, -6.297, 4.451], [-7.556, -6.296, 4.452], [-7.552, -1.258, 4.452], [-3.778, -1.256, 5.335], [-3.772, -3.778, 5.332], [-3.769, -6.302, 5.337], [-6.3, -6.293, 5.335], [-1.253, -1.264, 5.344], [-6.302, -3.774, 5.341], [-6.297, -1.257, 5.346], [-8.807, -3.778, 5.35], [-8.813, -6.295, 5.351], [-3.77, -5.041, 6.212], [-6.302, -5.036, 6.221], [-3.774, -2.515, 6.216], [-6.299, -7.552, 6.224], [-1.257, -0.014, 6.234], [-6.298, -2.508, 6.238], [-1.254, -2.52, 6.242], [-6.296, 0.001, 6.243], [-8.812, -5.037, 6.249], [-5.036, -5.038, 7.062], [-5.029, -2.501, 7.097], [-2.527, -0.015, 7.102], [-2.515, -2.523, 7.117], [-2.52, -5.042, 7.134], [-7.556, -7.538, 7.133], [-7.549, -0.015, 7.145], [-7.552, -5.037, 7.152], [-7.556, -2.522, 7.157], [-5.034, -3.782, 7.924], [-5.049, -6.29, 7.936], [-2.526, -3.767, 8.017], [-5.02, -1.219, 8.01], [-2.54, -1.294, 8.01], [-2.538, -6.319, 8.026], [-7.531, -3.781, 8.055], [-7.543, -6.292, 8.059], [-7.555, -1.266, 8.066], [-3.827, -3.757, 8.836], [-3.844, -6.31, 8.847], [-6.217, -3.795, 8.887], [-6.241, -6.284, 8.907], [-8.814, -3.789, 8.959], [-8.832, -6.299, 8.971], [-6.24, -1.281, 8.956], [-1.318, -1.248, 8.95], [-3.783, -1.255, 8.941], [-3.842, -5.025, 9.621], [-6.171, -5.034, 9.732], [-1.252, -2.519, 9.739], [-6.32, -0.022, 9.752], [-5.87, -2.579, 9.779], [-4.158, -2.528, 9.779], [-4.213, -7.514, 9.792], [-5.927, -7.528, 9.798], [-8.964, -5.044, 9.917], [-2.753, -4.988, 10.441], [-4.92, -5.031, 10.467], [-1.123, -2.544, 10.948], [-6.482, -0.036, 10.975], [-8.378, -5.109, 11.121], [-6.282, -2.75, 11.064], [-3.744, -2.557, 11.078], [-3.828, -7.404, 11.091], [-6.353, -7.433, 11.11], [-6.47, -4.996, 12.112], [-5.306, -1.344, 12.468], [-2.244, -1.393, 12.503], [-2.616, -5.978, 12.528], [-4.639, -3.643, 15.994], [-8.478, -4.024, 15.811], [-6.129, -7.311, 15.955], [-9.952, -7.814, 15.854], [-3.362, -5.85, 18.94], [-7.075, -5.219, 18.977], [-2.169, -2.033, 19.008], [-5.901, -1.454, 18.933], [-10.01, -7.882, 22.111], [-6.178, -7.369, 21.988], [-8.539, -4.193, 22.158], [-4.704, -3.64, 21.83]]}}], "notes_on_the_results": {"notes": ["a thin film of so reactive a metal may not keep the strain whose energy is taken out of the interface energy, and that strain energy is worth about 0.02 J/m², or under 1% of the interface energy", "the learned potential has this contact's own cell up to 8% from r²SCAN's, so its choice of cells is less sure", "the learned potential has no spin; in r²SCAN the moments were started parallel, and some may have turned over; no other start was tried, though another order may lie lower, and the real crystal may be antiferromagnetic or nonmagnetic"]}, "run_times": ["structure search with the learned potential PET-MAD (218 atoms): 1,066 s on 16 vCPUs (Intel Xeon).", "r²SCAN relaxation in our DFT code (218 atoms): 3,859 s on 16 vCPUs (Intel Xeon).", "r²SCAN single point in our DFT code (218 atoms): 8,283 s on 16 vCPUs (AMD EPYC).", "r²SCAN relaxation of the bulk contact, strained and unstrained, in our DFT code (1 atoms): 102 s on 4 vCPUs (Intel Xeon)."]}